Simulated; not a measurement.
{"property": "binding energies and charge levels of a defect pair", "host": "wurtzite GaN", "formula": "GaN", "space_group": "P6_3mc", "defect": "Mg on a site of Ga next to Sc on a site of Ga", "symbol": "Mg_Ga–Sc_Ga", "method": "The defects' values and the gaps are calculated by DFT, and not measured. The main ones are the hybrid HSE06's, with r²SCAN's beside them where those were obtained. The program is the DFT code, a plane-wave PAW code, at 420 eV, with one mean-value k-point in each supercell. In every functional the cell is held at r²SCAN's lattice, and the host's sites and the distances between them are r²SCAN's. At each charge r²SCAN relaxed many starts in the small cell (sites, bonds made or broken, spins and random moves), and the best of those in the main cell. HSE06 then relaxed the best few at the charges that might be stable, with further starts where a carrier might settle on one atom. Charged cells have Kumagai and Oba's correction (Phys. Rev. B 89, 195205), by our own code, with the static permittivity. Band edges are the perfect crystal's in the same functional, a hybrid's from a coarse mesh plus r²SCAN's change to a fine one, and they aren't shifted to the measured gap. As a check of the size, r²SCAN's lowest structures were relaxed again in the large cell. There is no spin–orbit coupling, dispersion term or vibrational energy. Each run's spin is collinear and fixed. Open shells with no net spin were tried only on dangling bonds in a covalent crystal, or where some moments had turned over by themselves. Holes on separate anions were mostly tried only with parallel spins, so their net spin is undecided.", "known_error": "Against 60 measured levels of pairs, most of them in Si and none a deep one in an oxide, this method's HSE06 missed by 0.09 eV on average and by at most 0.42, so close levels or spins may be in the wrong order, and 14 of the 60 came out metastable or at or beyond a band's edge. Against 18 measured binding energies HSE06 missed by 0.21 eV on average and by at most 0.74, nearly always binding too strongly. Other functionals' values weren't checked against measurements. Levels in wide-gap oxides and nitrides are probably less sure, since they move with the share of exact exchange. The large cell moved about 95% of r²SCAN's levels and bindings by 0.09 eV or less, though it tends to move a layered host's further. Searching 61 defects again, with three times the random moves, found a lower state in HSE06 for 5 of them, by 0.2 to 0.5 eV, and at 7 of 183 stable charges.", "definitions": "The two parts are nearest neighbours of their kinds of site, and an interstitial lies beside its partner or on an atom beside it. A binding energy is the separate parts' energy less the pair's, so it's positive where they attract. At a fixed charge the parts share it in the cheapest way that their counted states allow, which may leave a hole (h⁺) or an electron (e⁻) to the crystal. At a given Fermi level each has its own stable charge, and electrons come and go at that level. A neutral defect is the lowest of its neutral state and its charged ones with their carriers given to the crystal, at the band's edge or self-trapped. Each charge has the lowest sites, shape and spin that were found for it, so a level may join states on unlike sites. Levels are thermodynamic. Stable charges, structures and unlabelled values are HSE06's. A level at or just beyond an edge is of a localised state, and may lie inside the real gap, above all where HSE06's is too narrow. Another functional's values are for the same charges, from its own valence band, and may lie outside its own gap. They're left out where no such state was obtained in it, or its lowest isn't counted. A state isn't counted if a carrier has over 30% of its weight spread on the far half of the atoms, so shallow, hydrogen-like levels are missing, and such a donor or acceptor shows as charged across the gap. Nor is one in which the host breaks down at an extreme charge, by joining its anions with more holes than the parts bring or by further atoms leaving their sites, though most that have a milder charge's shape do count, as do most pairs with v_O at +2. Such states weren't searched in full. A state's energy is its cell's less the perfect cell's, with its electrons exchanged at the valence band's top and no reservoir for its atoms. Its nearest atoms are in Å from its middle. An atom's moment is the spin in its share of the cell, which can be a neighbour's dangling bond's. A small v is a vacancy.", "notes_with_values_in_HSE06_unless_they_name_another_method": [], "band_gap_eV": {"HSE06": 3.2, "r2SCAN": 2.35}, "binding_energies": {"at_fixed_charge": [{"reaction": "Mg_Ga(0) + Sc_Ga(0) → Mg_Ga–Sc_Ga(0)", "binding_eV": {"HSE06": 0.02}}, {"reaction": "Mg_Ga(-1) + Sc_Ga(0) → Mg_Ga–Sc_Ga(-1)", "binding_eV": {"HSE06": 0.01, "r2SCAN": 0.02, "r2SCAN_in_the_large_cell": 0.02}}], "by_fermi_level_in_HSE06": [{"fermi_level": "the valence band's top", "reaction": "Mg_Ga(0) + Sc_Ga(0) → Mg_Ga–Sc_Ga(0)", "binding_eV": {"HSE06": 0.02}}, {"fermi_level": "mid-gap", "reaction": "Mg_Ga(-1) + Sc_Ga(0) → Mg_Ga–Sc_Ga(-1)", "binding_eV": {"HSE06": 0.01}}, {"fermi_level": "the conduction band's bottom", "reaction": "Mg_Ga(-1) + Sc_Ga(0) → Mg_Ga–Sc_Ga(-1)", "binding_eV": {"HSE06": 0.01}}], "between_neutral_defects_in_HSE06": {"binding_eV": {"HSE06": 0.02}, "with_their_carriers_in_the_crystal": []}, "further_apart_in_r2SCAN": {"charge": -1, "about": "Some pairings beyond nearest neighbours, on the nearest pair's kinds of site, each relaxed once at its spin, with no search. A negative energy means that it's bound more strongly.", "pairings": [{"sites_apart_Å": 4.5, "energy_above_the_nearest_pair_eV": {"r2SCAN": 0.0}}, {"sites_apart_Å": 4.5, "energy_above_the_nearest_pair_eV": {"r2SCAN": 0.01}}]}}, "stable_charges_in_HSE06": [0, -1], "charge_transition_levels": [{"transition": "(0/-1)", "above_valence_band_eV": {"HSE06": 0.13}, "below_conduction_band_in_HSE06_eV": 3.06}], "parts_alone": {"Mg_Ga": {"stable_charges_in_HSE06": [0, -1], "charge_transition_levels": [{"transition": "(0/-1)", "above_valence_band_eV": {"HSE06": 0.13}, "below_conduction_band_in_HSE06_eV": 3.07}]}, "Sc_Ga": {"stable_charges_in_HSE06": [0], "charge_transition_levels": []}}, "states": [{"method": "HSE06", "charge": 0, "stable_for_fermi_levels_eV": [0.0, 0.13], "net_spin_μB": 1, "structure": "One Mg lies on a 4-fold site of Ga, with 4 N at 2.01 to 2.20 Å. One Sc lies on a 4-fold site of Ga, with 4 N at 2.05 to 2.06 Å. Those two atoms are 3.17 Å apart. Its largest moments, in μB, are 0.58 on N.", "energy_eV": {"HSE06": 3506.828}, "of_which_Kumagai_Oba_correction_eV": 0, "nearest_atoms": ["Mg -0.81 0.47 1.28", "Sc 0.81 -0.47 -1.28", "N 0.87 -0.50 0.77", "N -2.47 -0.51 0.69", "N -0.79 2.39 0.69", "N 2.50 0.51 -1.92", "N 0.81 -2.42 -1.93", "N -0.89 0.51 -1.90", "N -0.79 0.45 3.48"]}, {"method": "HSE06", "charge": -1, "stable_for_fermi_levels_eV": [0.13, 3.2], "net_spin_μB": 0, "structure": "One Mg lies on a 4-fold site of Ga, with 4 N at 2.04 Å. One Sc lies on a 4-fold site of Ga, with 4 N at 2.02 to 2.07 Å. Those two atoms are 3.22 Å apart.", "energy_eV": {"HSE06": 3506.96}, "of_which_Kumagai_Oba_correction_eV": 0.161, "nearest_atoms": ["Mg -0.80 0.46 1.32", "Sc 0.80 -0.46 -1.32", "N 0.88 -0.51 0.70", "N -2.47 -0.50 0.64", "N -0.79 2.39 0.65", "N -0.80 0.46 3.36", "N 0.80 -2.42 -1.96", "N 2.50 0.52 -1.96", "N -0.90 0.52 -1.94"]}], "search": {"charges_tried": [-3, -2, -1, 0, 1], "r2SCAN_relaxations_in_the_small_cell": 182, "r2SCAN_relaxations_in_the_main_cell": 5, "HSE06_relaxations": 9}, "host_crystal": {"lattice": "relaxed in r²SCAN", "primitive_cell_Å": ["3.1830 0.0000 0.0000", "-1.5915 2.7566 0.0000", "0.0000 0.0000 5.1833"], "atoms_Å": ["Ga 0.0000 1.8377 0.0001", "Ga 1.5915 0.9189 2.5917", "N 0.0000 1.8377 1.9530", "N 1.5915 0.9189 4.5447"], "static_permittivity_in_r2SCAN_xx_yy_zz": [9.6, 9.6, 10.6], "supercells": {"small": {"atoms": 72, "nearest_image_Å": 9.9}, "main": {"atoms": 156, "nearest_image_Å": 12.6, "matrix": [[3, -1, 1], [-2, -3, 2], [1, -2, -2]], "k_point": [0.23, 0.27, 0.25]}, "large": {"atoms": 312, "nearest_image_Å": 16.4}}}, "run_times": ["search of many r²SCAN relaxations, four at a time, in the small cell, 8 runs (72 atoms): 358 to 1,051 s each on 16 vCPUs (AMD EPYC, Intel Xeon).", "r²SCAN relaxation, in the main cell, 10 runs: 49 to 152 s each on 8 vCPUs (AMD EPYC).", "HSE06 band edges, in the primitive cell (4 atoms): 11 s on 32 vCPUs (AMD EPYC).", "r²SCAN band edges, in the primitive cell, 2 runs (4 atoms): 6 to 9 s each on 32 vCPUs (AMD EPYC).", "HSE06 relaxation, in the main cell, 10 runs: 6 to 27 s each on one H100.", "r²SCAN relaxation, in the large cell: 58 s on 32 vCPUs (AMD EPYC).", "r²SCAN relaxation, in the large cell: 6 s on one H100."]}